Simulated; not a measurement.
{"formula": "Ni5Rh2Pt2", "space_group": "C2/m", "property": "relaxed structure and formation energy", "method": {"name": "r²SCAN", "program": "dft", "known_error": "On magnetic metals in our tests, it missed measured formation enthalpies by 0.08 eV per atom and volumes by 2% on average. Its competing phases and elements may have used any of our builds. Put on one zero, their energies agreed within 0.13 meV per atom in nine of ten, but about one magnetic run in fifty ended in another state."}, "notes": ["A learned potential took the relaxation's first steps, and DFT finished it. No distortion of lower symmetry was looked for, except any that an order of spins or orbitals brings, so the crystal may be unstable against one.", "The values with spin–orbit coupling rest on a further run, with no atom moved and the spins started along c. All the others leave it out.", "The hull is built from a list of measured and predicted phases of these elements, in the same method. Most of those were relaxed by a learned potential and then loosely by DFT, which in a few left the potential's cell as it was.", "In our tests the cohesive energies of 22 transition metals missed by 0.4 eV per atom on average, and a compound carries its elements' errors in proportion.", "The states at the Fermi level are averaged over about 0.1 eV.", "A label such as Ni1 counts that element's sites, in the structure's order.", "The formation energy is relative to ferromagnetic fcc Ni, fcc Rh and fcc Pt.", "Our list of phases has no other structure of this formula, so none was compared.", "The magnetic orders were compared without spin–orbit coupling, which is strong on Rh, and can change which is lowest.", "r²SCAN can give a metal moments that are too large, or that the real one lacks, and can choose the wrong order."], "structure": {"cell": {"a": 10.956, "b": 3.731, "c": 5.815, "beta": 108.29}, "sites": [["Ni", "2a", 0, 0, 0], ["Ni", "4i", 0.222, 0, 0.3238], ["Ni", "4i", 0.3327, 0, 0.0035], ["Rh", "4i", 0.1201, 0, 0.6781], ["Pt", "4i", 0.4389, 0, 0.6745]], "relaxed_in": "r²SCAN", "before_relaxation": {"source": "a calculated one from the Alexandria database", "space_group": "C2/m", "cell": {"a": 11.109, "b": 3.751, "c": 5.869, "beta": 108.34}, "sites": [["Ni", "2a", 0, 0, 0], ["Ni", "4i", 0.2217, 0, 0.3241], ["Ni", "4i", 0.332, 0, 0.0025], ["Rh", "4i", 0.1191, 0, 0.6769], ["Pt", "4i", 0.4397, 0, 0.6752]]}}, "values": {"formation_energy_eV_per_atom": -0.046, "energy_above_hull_meV_per_atom": 29, "cohesive_energy_eV_per_atom": 5.1, "band_gap_eV": 0.0, "states_at_fermi_level_per_eV_per_atom": 0.95, "unenhanced_sommerfeld_coefficient_mJ_per_K2_per_mol_of_atoms": 2.25, "density_g_per_cm3": 13.09, "volume_Å3_per_atom": 12.54, "magnetic_order": "ferromagnetic", "kind_of_order_is_decided_in_this_method": true, "net_moment_μB_per_formula_unit": 7.08, "formation_energy_with_spin_orbit_eV_per_atom": -0.043, "band_gap_with_spin_orbit_eV": 0.0, "states_at_fermi_level_with_spin_orbit_per_eV_per_atom": 1.01, "dimensions_of_bonding": 3, "is_polar": false, "nearest_neighbours_Å": {"Ni–Rh": 2.5, "Ni–Ni": 2.52, "Ni–Pt": 2.53}, "neighbours": {"Ni1": "6 Ni (2 at 2.57 and 4 at 2.62 Å), 4 Pt at 2.59 Å and 2 Rh at 2.60 Å [cuboctahedron]", "Ni2": "6 Ni at 2.52 to 2.70 Å, 3 Rh (2 at 2.55 and 1 at 2.63 Å) and 3 Pt (2 at 2.57 and 1 at 2.60 Å) [cuboctahedron]", "Ni3": "3 Rh (1 at 2.50 and 2 at 2.56 Å), 7 Ni at 2.52 to 2.62 Å and 2 Pt at 2.53 and 2.61 Å [cuboctahedron]", "Rh": "7 Ni at 2.50 to 2.63 Å, 4 Pt (2 at 2.70 and 2 at 2.72 Å) and 1 Rh at 2.79 Å [cuboctahedron]", "Pt": "7 Ni at 2.53 to 2.61 Å, 4 Rh (2 at 2.70 and 2 at 2.72 Å) and 1 Pt at 2.76 Å [cuboctahedron]"}, "lowest_mixture_of_other_formulas": [{"formula": "Ni3Pt", "space_group": "Pm-3m", "share_of_atoms": 0.667, "formation_energy_eV_per_atom": -0.09, "structure_is_from": "the Materials Project"}, {"formula": "Rh", "share_of_atoms": 0.222}, {"formula": "NiPt", "space_group": "P4/mmm", "share_of_atoms": 0.111, "formation_energy_eV_per_atom": -0.132, "structure_is_from": "the Materials Project"}], "energy_above_that_mixture_meV_per_atom": 29}, "run_times": {"relaxation_and_ground_state": ["The learned potential PET-OMat, first guess at the structure, which DFT may not use (9 atoms): 9 s on 4 vCPUs (AMD EPYC).", "r²SCAN single point, 2 runs (9 atoms): 12 s (432 k-points, light settings) and 14 s (100 k-points, spin-polarised) on 4 vCPUs (AMD EPYC).", "r²SCAN single point, 14 runs (9 atoms): from 10 s (432 k-points, spin-polarised, light settings) to 34 s (784 k-points, spin-polarised) on 16 vCPUs (AMD EPYC), summing to 3.6 min.", "r²SCAN relaxation, 3 runs (9 atoms): from 16 s (360 k-points, 6 steps) to 24 s (972 k-points, 4 steps) on 16 vCPUs (AMD EPYC), summing to 60 s.", "r²SCAN single point with band energies (9 atoms, 784 k-points, bands at 482 k-points, spin-polarised): 58 s on 16 vCPUs (AMD EPYC).", "r²SCAN single point with density of states (9 atoms, 225 k-points, 1,800-point k-mesh for the density of states, spin-polarised): 36 s on 16 vCPUs (AMD EPYC).", "r²SCAN+SOC single point with density of states (9 atoms, 225 k-points, 1,800-point k-mesh for the density of states): 86 s on 16 vCPUs (AMD EPYC).", "Together these used 2.1 vCPU-hours."]}}